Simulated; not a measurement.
{"title": "The residual resistivity of Cu (fcc) with Mo on sites of Cu, 5.8 for each 100 of all its sites", "composition, at.%": {"Cu": 94.2, "Mo": 5.8}, "the perfect crystal": "Cu (fcc), Fm-3m (225)", "series": ["The residual resistivity of Cu (fcc) with Mo on sites of Cu", "The residual resistivity of Cu (fcc) with defects, about 6 for each 100 of all the crystal's sites", "The residual resistivity of metals with Mo on sites of the host, about 6 for each 100 of all the crystal's sites"], "method": "The Kubo–Greenwood formula, summed by our own script on the levels and velocities of plane-wave PAW DFT in VASP 6.6.1, in PBEsol, r²SCAN and LDA, all on structures that PBEsol relaxed at 400 eV on 2×2×2 k-points. Each method has one self-consistent run on each cell, on 8 other inequivalent k-points, at 400 eV, with a Gaussian smearing of 0.1 eV and the PBE PAW datasets Cu and Mo. The moments are collinear and began parallel, but were free to turn over, and no other magnetic order was tried. Each spin's resistivity is fitted alone, and the two are combined in parallel, as if no spin flipped. PBEsol comes first, since r²SCAN tends to overestimate metals' moments. Since weak moments are easily lost, each run's charge first settled without spin, and moments of 1.2 μB on each Mo then had 20 steps of plain mixing, before Pulay's. The atoms' relaxation had no spin. The perfect crystal was run without spin. A periodic cell conducts perfectly by itself, so each one's conductivity, as a mean over directions, was summed with an added scattering rate η of 0.1 to 0.5 eV (a Lorentzian's half width), and fitted to 1/(ρ + aη) + cη. The result is the cells' mean ρ, and the extrapolation is our own. The atoms are at rest, so it leaves out phonons, as well as grain boundaries, surfaces, spin–orbit coupling and localisation beyond the cell.", "structures found by": "Three supercells of different shapes each had 208 Cu sites. In each, 12 random Cu atoms were replaced by Mo. Each cell was shaken and relaxed on the learned potential PET-MAD, and PBEsol then relaxed its atoms and its cell. The disorder is frozen in, and wasn't annealed. We didn't calculate whether the crystal would hold so much, or would hold it in this form, so a real film may instead have other defects, clusters or a second phase.", "our tests": "We compared about 680 of our results with about 3 defects for each 100 sites, in PBEsol, with the dilute limit by another method and program, which they needn't match exactly. In hosts with ample carriers, about 530 defects with no spin gave a median of 0.99 times that limit, with four fifths between 0.78 and 1.22 times, and all between 0.3 and 2.5. Another 70 weak scatterers, whose limit is under 5 µΩ·cm, gave 0.8 to 2.3 times, and 34 that were run with spin 0.2 to 1.9. In semimetals and other hosts with few carriers, 46 gave 0.1 to 3.3 times. That leaves out the cases that we call unresolved and ten whose guests lay in another place, and no larger amount was compared. The functionals share these errors, so their spread is no bound on them.", "lab check": "This method narrowly passed its lab check on crystals. r²SCAN (or PBEsol, for three with moments) was off by a factor of 1.32 on average, where our limit for passing is 1.35, against the measured residual resistivities of 21 crystals with 2 to 26% of vacancies or solutes. It gave 0.6 to 1.3 times the measured value, but 3.5 times for one nitride whose perfect crystal is unstable. It put in the right order all ten pairs that differ only in amount, and whose measured values differ by over 20%. None had interstitials or exchanged atoms, and none was of NiAl, TiN, Ru, Mo, Rh or Ir.", "doubts": ["Its moments began parallel, and its electrons' spins never flip. Unaligned moments or spin–orbit coupling could raise the value. r²SCAN tends to overestimate metals' moments."], "results": {"PBEsol": {"the residual resistivity, in µΩ·cm": 89.6, "the same from each cell alone, µΩ·cm": [106, 83.3, 79.1], "the same from η of 0.2 to 0.6 eV, µΩ·cm": 89.6, "the same for each spin alone, along the starting moments and against them, as a mean over the cells with spin, µΩ·cm": [180, 180], "the same for the perfect crystal, which should give zero, µΩ·cm": 0.0, "states at the Fermi level, per eV and atom": 0.42, "the perfect crystal's states there": 0.31, "mean and largest size of an atom's moment, μB": [0.0, 0.0], "each cell's net moment and the sum of its atoms' moments' sizes, μB": [[0.0, 0.0], [0.0, 0.0], [0.0, 0.0]]}, "r²SCAN": {"the residual resistivity, in µΩ·cm": 88.8, "the same from each cell alone, µΩ·cm": [105, 83.2, 77.9], "the same from η of 0.2 to 0.6 eV, µΩ·cm": 89.0, "the same for each spin alone, along the starting moments and against them, as a mean over the cells with spin, µΩ·cm": [180, 180], "the same for the perfect crystal, which should give zero, µΩ·cm": 0.0, "states at the Fermi level, per eV and atom": 0.39, "the perfect crystal's states there": 0.29, "mean and largest size of an atom's moment, μB": [0.01, 0.58]}, "LDA": {"the residual resistivity, in µΩ·cm": 89.5, "the same from each cell alone, µΩ·cm": [106, 83.2, 78.8], "the same from η of 0.2 to 0.6 eV, µΩ·cm": 89.4, "the same for each spin alone, along the starting moments and against them, as a mean over the cells with spin, µΩ·cm": [180, 180], "the same for the perfect crystal, which should give zero, µΩ·cm": 0.0, "states at the Fermi level, per eV and atom": 0.42, "the perfect crystal's states there": 0.31, "mean and largest size of an atom's moment, μB": [0.0, 0.0], "each cell's net moment and the sum of its atoms' moments' sizes, μB": [[0.0, 0.0], [0.0, 0.0], [0.0, 0.0]]}}, "the methods' range, as % of their mean": 1, "the resistivity over the number of defects for each 100 of all the sites, µΩ·cm": {"PBEsol": 16, "r²SCAN": 15, "LDA": 16}, "each element's rough share of the states at the Fermi level within the atoms' spheres, in PBEsol, %": {"Cu": 71, "Mo": 29}, "the relaxed cells, in PBEsol": {"density, g/cm³": 9.36, "the perfect crystal's density, g/cm³": 9.37, "swelling over the perfect crystal with as many sites, % by volume (unsure by 0.5 points or more)": 3.0, "the largest principal strain of any cell against the perfect crystal, at equal volumes, % (unsure by up to 2 points)": 0.5, "rms move of the atoms from their sites, Å": 0.06, "shortest and typical distance from an atom of the first element to the nearest of the second, Å": {"Mo–Mo": [2.25, 3.16], "Mo–Cu": [2.52, 2.56], "Cu–Cu": [2.43, 2.5]}}, "the first cell": {"vectors, Å": [[3.59, -8.989, 8.954], [3.635, -7.187, -10.759], [12.598, 5.376, -0.031]], "atoms, Å": [["Cu", 16.23, -3.61, -8.98], ["Cu", 16.24, -5.39, -7.22], ["Cu", 16.24, -7.18, -5.45], ["Cu", 14.42, -10.79, -3.65], ["Cu", 16.25, -8.96, -3.68], ["Cu", 18.03, -7.19, -3.67], ["Cu", 14.46, -12.63, -1.87], ["Cu", 18.06, -8.97, -1.85], ["Cu", 10.88, -5.43, -9.0], ["Cu", 12.63, -3.64, -9.0], ["Cu", 14.44, -1.83, -8.97], ["Cu", 9.03, -8.96, -7.2], ["Cu", 10.86, -7.2, -7.21], ["Cu", 12.64, -5.44, -7.2], ["Cu", 14.4, -3.64, -7.22], ["Cu", 8.99, -10.78, -5.35], ["Cu", 10.77, -8.9, -5.3], ["Cu", 12.63, -7.21, -5.38], ["Cu", 14.43, -5.41, -5.42], ["Cu", 16.21, -3.63, -5.45], ["Cu", 8.99, -12.62, -3.58], ["Cu", 10.78, -10.81, -3.55], ["Cu", 12.61, -8.98, -3.59], ["Cu", 14.42, -7.2, -3.62], ["Cu", 16.21, -5.43, -3.64], ["Cu", 8.97, -14.43, -1.82], ["Cu", 10.79, -12.65, -1.84], ["Cu", 12.65, -10.8, -1.85], ["Cu", 14.44, -8.98, -1.86], ["Cu", 16.26, -7.2, -1.86], ["Cu", 14.42, -10.79, -0.06], ["Cu", 16.26, -9.0, -0.02], ["Cu", 18.02, -7.2, -0.02], ["Cu", 5.39, -7.2, -8.98], ["Cu", 7.21, -5.43, -9.04], ["Cu", 9.11, -3.69, -9.1], ["Cu", 5.43, -8.97, -7.17], ["Cu", 7.2, -7.15, -7.23], ["Cu", 9.07, -5.39, -7.24], ["Cu", 10.86, -3.64, -7.2], ["Cu", 12.61, -1.83, -7.22], ["Cu", 14.43, -0.02, -7.17], ["Cu", 5.44, -10.81, -5.44], ["Cu", 7.23, -8.99, -5.42], ["Cu", 10.88, -5.4, -5.4], ["Cu", 12.64, -3.61, -5.41], ["Cu", 14.41, -1.83, -5.45], ["Cu", 7.22, -10.83, -3.61], ["Cu", 8.98, -8.99, -3.55], ["Cu", 10.83, -7.14, -3.57], ["Cu", 12.65, -5.39, -3.61], ["Cu", 14.44, -3.61, -3.64], ["Cu", 7.19, -12.58, -1.83], ["Cu", 8.96, -10.8, -1.83], ["Cu", 10.8, -8.96, -1.84], ["Cu", 12.63, -7.16, -1.83], ["Cu", 14.44, -5.37, -1.85], ["Cu", 16.22, -3.62, -1.81], ["Cu", 7.16, -14.41, -0.01], ["Cu", 8.9, -12.66, -0.08], ["Cu", 12.63, -8.94, -0.08], ["Cu", 16.26, -5.36, -0.03], ["Cu", 14.42, -9.0, 1.78], ["Cu", 16.26, -7.18, 1.79], ["Cu", 3.61, -7.21, -7.17], ["Cu", 5.37, -5.42, -7.21], ["Cu", 5.44, -7.17, -5.41], ["Cu", 7.15, -5.38, -5.37], ["Cu", 9.07, -3.69, -5.32], ["Cu", 10.85, -1.84, -5.39], ["Cu", 12.59, -0.02, -5.43], ["Cu", 7.2, -7.16, -3.54], ["Cu", 9.01, -5.38, -3.53], ["Cu", 10.85, -3.64, -3.58], ["Cu", 12.61, -1.86, -3.61], ["Cu", 5.43, -10.81, -1.78], ["Cu", 7.23, -8.99, -1.76], ["Cu", 9.01, -7.18, -1.79], ["Cu", 10.84, -5.4, -1.79], ["Cu", 12.63, -3.62, -1.81], ["Cu", 14.42, -1.87, -1.83], ["Cu", 7.22, -10.79, 0.0], ["Cu", 8.98, -8.95, -0.01], ["Cu", 10.81, -7.2, -0.03], ["Cu", 12.6, -5.39, -0.01], ["Cu", 14.41, -3.63, -0.01], ["Cu", 7.2, -12.58, 1.78], ["Cu", 8.91, -10.73, 1.84], ["Cu", 10.76, -8.92, 1.82], ["Cu", 12.6, -7.2, 1.78], ["Cu", 14.41, -5.37, 1.8], ["Cu", 16.22, -3.61, 1.77], ["Cu", 12.62, -8.98, 3.59], ["Cu", 14.41, -7.19, 3.53], ["Cu", 16.21, -5.39, 3.54], ["Cu", 3.63, -5.39, -5.4], ["Cu", 5.35, -3.58, -5.35], ["Cu", 7.16, -1.77, -5.29], ["Cu", 3.62, -7.2, -3.63], ["Cu", 5.38, -5.4, -3.59], ["Cu", 7.2, -3.62, -3.61], ["Cu", 9.05, -1.82, -3.63], ["Cu", 10.84, -0.02, -3.63], ["Cu", 12.59, 1.82, -3.65], ["Cu", 5.4, -7.17, -1.77], ["Cu", 7.19, -5.36, -1.77], ["Cu", 9.04, -3.61, -1.79], ["Cu", 10.82, -1.83, -1.82], ["Cu", 12.57, -0.02, -1.82], ["Cu", 5.44, -8.98, -0.01], ["Cu", 7.19, -7.16, -0.02], ["Cu", 9.01, -5.41, -0.01], ["Cu", 10.81, -3.61, -0.03], ["Cu", 12.59, -1.85, -0.01], ["Cu", 5.43, -10.75, 1.77], ["Cu", 7.19, -8.95, 1.78], ["Cu", 8.99, -7.2, 1.75], ["Cu", 10.82, -5.42, 1.75], ["Cu", 12.6, -3.62, 1.78], ["Cu", 14.4, -1.86, 1.78], ["Cu", 7.16, -10.75, 3.58], ["Cu", 8.96, -8.94, 3.6], ["Cu", 10.82, -7.2, 3.58], ["Cu", 12.6, -5.42, 3.56], ["Cu", 14.39, -3.62, 3.57], ["Cu", 12.64, -7.21, 5.34], ["Cu", 14.39, -5.41, 5.33], ["Cu", 16.19, -3.62, 5.31], ["Cu", 5.43, -12.54, 3.55], ["Cu", 3.61, -3.56, -3.57], ["Cu", 5.36, -1.76, -3.59], ["Cu", 7.22, 0.04, -3.6], ["Cu", 3.64, -5.4, -1.79], ["Cu", 5.38, -3.6, -1.79], ["Cu", 9.06, 0.01, -1.83], ["Cu", 10.84, 1.79, -1.83], ["Cu", 12.6, 3.58, -1.83], ["Cu", 3.63, -7.23, 0.02], ["Cu", 5.38, -5.38, 0.02], ["Cu", 7.21, -3.62, 0.02], ["Cu", 9.05, -1.8, 0.0], ["Cu", 10.83, -0.01, -0.03], ["Cu", 12.6, 1.79, -0.01], ["Cu", 5.4, -7.19, 1.79], ["Cu", 7.2, -5.42, 1.78], ["Cu", 9.05, -3.61, 1.76], ["Cu", 10.84, -1.81, 1.76], ["Cu", 12.59, -0.01, 1.79], ["Cu", 5.4, -8.97, 3.57], ["Cu", 7.17, -7.18, 3.59], ["Cu", 9.06, -5.52, 3.52], ["Cu", 10.83, -3.62, 3.54], ["Cu", 12.6, -1.81, 3.57], ["Cu", 14.4, -0.03, 3.52], ["Cu", 5.39, -10.77, 5.36], ["Cu", 7.17, -8.98, 5.37], ["Cu", 8.98, -7.19, 5.39], ["Cu", 10.82, -5.44, 5.35], ["Cu", 12.58, -3.6, 5.34], ["Cu", 14.4, -1.8, 5.32], ["Cu", 10.82, -7.22, 7.13], ["Cu", 12.62, -5.43, 7.1], ["Cu", 14.42, -3.61, 7.07], ["Cu", 1.79, -3.54, -1.78], ["Cu", 3.6, -1.78, -1.79], ["Cu", 5.38, 0.01, -1.8], ["Cu", 3.61, -3.55, 0.01], ["Cu", 5.39, -1.78, 0.02], ["Cu", 7.23, 0.02, -0.02], ["Cu", 9.05, 1.79, -0.05], ["Cu", 10.83, 3.56, -0.03], ["Cu", 3.63, -5.4, 1.82], ["Cu", 5.39, -3.59, 1.78], ["Cu", 7.23, -1.78, 1.74], ["Cu", 9.05, 0.01, 1.74], ["Cu", 10.81, 1.78, 1.77], ["Cu", 3.59, -7.21, 3.58], ["Cu", 5.39, -5.41, 3.6], ["Cu", 9.08, -1.71, 3.5], ["Cu", 10.82, 0.01, 3.56], ["Cu", 5.35, -7.23, 5.38], ["Cu", 7.12, -5.51, 5.46], ["Cu", 10.81, -1.78, 5.34], ["Cu", 5.36, -9.01, 7.17], ["Cu", 7.15, -7.25, 7.18], ["Cu", 8.98, -5.45, 7.19], ["Cu", 1.78, -1.8, 0.02], ["Cu", 3.57, -0.03, -0.01], ["Cu", 5.41, 1.72, -0.04], ["Cu", 1.81, -3.57, 1.82], ["Cu", 3.59, -1.78, 1.8], ["Cu", 5.41, 0.0, 1.78], ["Cu", 3.62, -3.6, 3.57], ["Cu", 3.6, -5.4, 5.34], ["Cu", 3.57, -7.2, 7.14], ["Cu", 16.15, -3.63, 8.91], ["Mo", 16.26, -10.78, -1.88], ["Mo", 8.98, -7.13, -5.38], ["Mo", 10.79, -10.83, 0.01], ["Mo", 14.47, -7.17, -0.02], ["Mo", 12.52, -10.84, 1.75], ["Mo", 7.22, -3.56, -7.22], ["Mo", 5.44, -9.01, -3.6], ["Mo", 14.39, 0.01, -3.63], ["Mo", 14.42, -0.04, -0.03], ["Mo", 7.22, -1.8, -1.81], ["Mo", 7.3, -3.59, 3.69], ["Mo", 8.9, -3.63, 5.26]]}, "run_times": ["relaxations with the learned potential PET-MAD, and not DFT, 4 runs (208 atoms): 42 to 55 s each on 4 vCPUs (AMD EPYC).", "PBEsol relaxation, in VASP, 4 runs (208 atoms): 903 to 5,483 s each on 32 vCPUs (AMD EPYC, Intel Xeon).", "r²SCAN single point with optical matrix elements, in VASP, 6 runs (208 atoms): 2,275 to 29,046 s each on 32 vCPUs (AMD EPYC, Intel Xeon).", "PBEsol single point with optical matrix elements, in VASP, 6 runs (208 atoms): 2,152 to 8,731 s each on 32 vCPUs (AMD EPYC, Intel Xeon).", "LDA single point with optical matrix elements, in VASP, 6 runs (208 atoms): 2,284 to 10,776 s each on 32 vCPUs (AMD EPYC, Intel Xeon)."]}